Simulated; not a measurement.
{"formula": "CaY2Se2S2", "space_group": "P2/m", "property": "effective masses", "method": {"name": "r²SCAN+rVV10 without spin–orbit coupling or phonons, as the bare bands' conductivity masses, averaged over each edge's carriers at 300 K", "program": "The DFT code and BoltzTraP2 26.3.1", "known_error": "In our tests against HSE06 with spin–orbit coupling, r²SCAN's mean masses were 8% off for the electrons of 12 semiconductors and 13% off for the holes of nine, which were mostly too light."}, "notes": ["A carrier's mass is the harmonic mean over directions.", "The distance to the next band is the least at one k-point, among the states within 0.1 eV of the edge.", "Coordinates of k are in the reciprocal axes of the conventional cell.", "The remaining notes are on the crystal's structure and ground state.", "The gap in r²SCAN+rVV10 is typically 20 to 30% too narrow, by our tests."], "caution": "Some of these results are doubtful; see the notes after them.", "structure": {"cell": {"a": 6.849, "b": 4.07, "c": 6.934, "beta": 105.11}, "sites": [["Ca", "1a", 0, 0, 0], ["Y", "1f", 0, 0.5, 0.5], ["Y", "1g", 0.5, 0, 0.5], ["Se", "2n", 0.2691, 0.5, 0.2457], ["S", "2m", 0.2228, 0, 0.7148]], "relaxed_in": "r²SCAN+rVV10", "starting_structure": "a calculated one, made by putting other elements into a structure from the Materials Project or the Crystallography Open Database and relaxing it with the learned potential PET-OMat"}, "values": {"electron_mass_mₑ": 0.45, "electron_masses_by_direction_mₑ": {"along b": 0.34, "at 2° from [101]": 0.35, "at 2° from [10−1]": 1.1}, "electron_density_of_states_mass_mₑ": 0.77, "effective_density_of_conduction_states_at_300_K_per_cm3": 1.7e+19, "conduction_bottom_at": "Γ", "distance_to_the_next_conduction_band_eV": 0.38, "hole_mass_mₑ": 1.1, "hole_masses_by_direction_mₑ": {"at 12° from [10−1]": 0.7, "along b": 1.5, "at 13° from [101]": 1.5}, "hole_density_of_states_mass_mₑ": 2.1, "effective_density_of_valence_states_at_300_K_per_cm3": 7.9e+19, "valence_top_at": "zone-boundary point k = (0.5, 0, 0)", "distance_to_the_next_valence_band_eV": 0.05}, "ground_state": {"method": "r²SCAN+rVV10", "program": "dft", "energy_above_hull_meV_per_atom": 38, "magnetic_order": "none"}, "notes_on_the_results": {"notes": ["HSE06 puts the valence top at Γ, so the holes' masses may differ from these.", "With spin–orbit coupling the valence top is at Γ, so the holes' masses may differ from these."]}, "run_times": {"this_property": ["r²SCAN+rVV10 single point with band energies (7 atoms, 54 k-points, bands at 88 k-points): 13 s on 4 vCPUs (AMD EPYC).", "r²SCAN+rVV10 single point with band energies, 4 runs (7 atoms, 54 k-points): from 8 s (bands at 256 k-points) to 12 s (bands at 320 k-points) on 16 vCPUs (AMD EPYC), summing to 40 s.", "BoltzTraP2, band interpolation and Boltzmann transport (7 atoms, 5 bands, 589 irreducible k-points): 7 s on 4 vCPUs (Intel Xeon).", "Together these used 12 vCPU-minutes."]}}